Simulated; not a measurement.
{"formula": "LaSb", "space_group": "Fm-3m", "property": "surface energy and work function", "of": {"face": "(1 1 0)", "termination": "half a plane of LaSb, with LaSb at 2.31 Å beneath it as cut"}, "method": {"name": "r²SCAN+rVV10 on a slab", "program": "dft", "known_error": "In our r²SCAN tests, work functions were 0.2 eV too low on average and up to 0.7 (37 faces of 16 crystals), and five elements' mean surface energies within 21% of measurement; compounds' are untested."}, "notes": ["The surface stress is rough: in our test on one face of a metal, it went from 0.8 to 1.9 N/m with the mesh and the thickness.", "The cut leaves half of one plane on each side, and a face that ends in a whole plane can have very different values.", "The cut breaks 13.3 La–Sb (3.27 Å) bonds per nm², for the two new faces together.", "The slab is bare and stoichiometric. A learned potential (PET-OMat) chose its cut and starting positions, from which r²SCAN+rVV10 relaxed it. A reconstruction may have been missed, and no other thickness was tried.", "The values leave out spin–orbit coupling."], "values": {"surface_energy_J_per_m2": 0.99, "work_function_eV": 3.84, "tensile_surface_stress_averaged_over_directions_N_per_m": 0.5, "outer_atoms_move_out_from_slab_middle_A": {"La": -0.23, "Sb": -0.05}}, "structure": {"cell": {"a": 6.532}, "sites": [["La", "4a", 0, 0, 0], ["Sb", "4b", 0.5, 0.5, 0.5]], "relaxed_in": "r²SCAN+rVV10", "starting_structure": "a measured one from the Crystallography Open Database", "slab": {"atoms": 28, "thickness_A": 16.2, "surface_cell": {"a": 6.53, "b": 9.24, "gamma": 90.0}}}, "ground_state": {"method": "r²SCAN+rVV10", "program": "dft", "energy_above_hull_meV_per_atom": 0, "magnetic_order": "none"}, "notes_on_the_results": {"notes": ["The slab has a gap of 0.19 eV, at whose middle the Fermi level is taken.", "Another cut of this face gives 1.18 J/m².", "The remaining notes are on the crystal's structure and ground state.", "Spin–orbit coupling takes the ground state's density of states at the Fermi level from 0.07 to 0.10 per eV per atom."]}, "run_times": {"this_property": ["The learned potential PET-OMat, first guess at the structure, which DFT may not use (2 atoms): 10 s on 4 vCPUs (AMD EPYC).", "The learned potential PET-OMat, screening and relaxations of candidate slabs, 3 runs (at most 112 atoms): from 17 s (1 face) to 32 s (8 faces) on 16 vCPUs, summing to 69 s.", "r²SCAN+rVV10 relaxation in a fixed cell, 5 runs (cell with vacuum): from 12 s (10 atoms, 64 k-points, 4 steps) to 40 s (28 atoms, 24 k-points, 4 steps) on 16 vCPUs (AMD EPYC), summing to 2.0 min.", "r²SCAN+rVV10 single point, 5 runs: from 23 s (2 atoms, 2,880 k-points) to 57 s (4 atoms, 1,566 k-points) on 4 vCPUs (AMD EPYC), summing to 3.4 min.", "r²SCAN+rVV10 single point, 4 runs (cell with vacuum): from 24 s (16 atoms, 84 k-points) to 51 s (28 atoms, 54 k-points) on 16 vCPUs (AMD EPYC), summing to 2.1 min.", "r²SCAN+rVV10 single point with band energies, 2 runs (cell with vacuum): 41 s (16 atoms, 84 k-points, bands at 22 k-points) and 71 s (28 atoms, 54 k-points, bands at 14 k-points) on 16 vCPUs (AMD EPYC).", "Together these used 2.1 vCPU-hours.", "These runs were for 5 cuts of its faces together."]}}